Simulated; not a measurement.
{"formula": "PdAg5Au4", "space_group": "P4/mmm", "property": "Mössbauer parameters", "of": {"nucleus": "197Au"}, "method": {"name": "r²SCAN", "program": "dft", "known_error": "Those of linear gold(I) were 11 to 38% too small, and those of square-planar gold(III) up to 1.9 mm/s off, most of all where the measured one is near zero."}, "notes": ["Spin–orbit coupling is left out, which can move the gradients at and beside Au. In our tests it moved some heavy elements' by next to nothing, and Bi's in Bi₂Se₃ by over half."], "structure": {"cell": {"a": 2.889, "c": 20.464}, "sites": [["Pd", "1a", 0, 0, 0], ["Ag", "1d", 0.5, 0.5, 0.5], ["Ag", "2h", 0.5, 0.5, 0.0944], ["Ag", "2h", 0.5, 0.5, 0.2969], ["Au", "2g", 0, 0, 0.1955], ["Au", "2g", 0, 0, 0.3984]], "relaxed_in": "r²SCAN", "starting_structure": "a calculated one from the Alexandria database"}, "values": {"sites": {"Au1": {"isomer_shift_mm_per_s": null, "quadrupole_splitting_mm_per_s": 0.59, "Vzz_1e21_V_per_m2": 5.53, "asymmetry": 0, "Vzz_axis": "along c"}, "Au2": {"isomer_shift_mm_per_s": null, "quadrupole_splitting_mm_per_s": 0.61, "Vzz_1e21_V_per_m2": 5.73, "asymmetry": 0, "Vzz_axis": "along c"}}}, "ground_state": {"method": "r²SCAN", "program": "dft", "energy_above_hull_meV_per_atom": 18, "magnetic_order": "none"}, "notes_on_the_results": {"notes": ["The parameters are for atoms at rest. Velocities are for the γ ray of 77.3 keV. The splitting has the sign of eQVzz, for the ground level's tabulated quadrupole moment Q of +547 mb (Stone, IAEA, INDC(NDS)-0833, 2021). A site's number counts its element's sites in the structure's order.", "At Au1 the isomer shift comes out as +0.56 mm/s.", "At Au2 the isomer shift comes out as +0.64 mm/s.", "By Löwdin's projections in the DFT code, Au1's d orbitals hold 9.79 electrons, and dxy + dx²−y² − (dxz + dyz)/2 − dz² is −0.01, with z along the axis of Vzz; Au2's d orbitals hold 9.79 electrons, and dxy + dx²−y² − (dxz + dyz)/2 − dz² is −0.01, with z along the axis of Vzz. These counts move charge from anions to cations, so they compare only between sites with like neighbours, and to about 0.03 electron. A positive imbalance makes Vzz more positive, but uneven p orbitals, which aren't counted, often outweigh it.", "The isomer shift is against a source in Pt, from the density at the nucleus by a straight line that is fitted to the measured shifts of 12 sites. It misses those by nearly a fifth of their range, so the shift isn't given as a value."]}, "run_times": {"this_property": ["r²SCAN single point with electric field gradients (10 atoms, 2,352 k-points): 74 s on 4 vCPUs (Intel Xeon).", "r²SCAN single point with electric field gradients on a coarser k-mesh as a check (10 atoms, 1,156 k-points): 64 s on 4 vCPUs (Intel Xeon).", "r²SCAN single point (10 atoms, 576 k-points): 33 s on 4 vCPUs (AMD EPYC).", "Together these used 11 vCPU-minutes."]}}